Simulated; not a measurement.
{"property": "formation energy and charge levels of a defect in a 2D semiconductor or insulator", "host": "monolayer PtSe₂ (1T)", "formula": "PtSe2", "defect": "Sb on a site of Se", "symbol": "Sb_Se", "series": ["Atoms on a site of Se, in monolayer PtSe₂, with what is put in changing", "Monolayers with Sb on the site of an anion, with the host changing"], "method": "Plane-wave PAW DFT in our DFT code, on a free-standing monolayer that repeats only in its plane, with no symmetry and no vibrations. r²SCAN+rVV10 made 63 rough relaxations in a cell of 36 sites at one k-point, from different sites, remade bonds, random moves and net spins, and from the lowest neutral shapes among 120 relaxations in the learned potential PET-MAD and in another. r²SCAN+rVV10 relaxed the lowest few at each charge in the main cell of 75 sites at Γ, and HSE06, which has no dispersion here, relaxed the lowest few of those, and each charge's shape at the next. r²SCAN+rVV10 also tried HSE06's lowest. rev-vdW-DF2 relaxed only r²SCAN+rVV10's lowest, or failing that HSE06's. Each of these three functionals has its own lattice, which is held. Forces were brought under 0.025 eV/Å. The charges from −2 to +2 were tried. The screened hybrid is a single point on HSE06's structure. It is r²SCAN with a share of exact exchange that follows the sheet's calculated screening, from 6% at short range to 100% at long range. Spin–orbit coupling is only in the values that name it, which are single points with any moment along the normal. Each listed charge's lowest state in the main cell was tested by our DFT code's search for lower electronic states. A charged cell is corrected to a lone defect by our own form of the dielectric-slab correction (after Komsa and others, Phys. Rev. X 4, 031044), with r²SCAN+rVV10's static polarisabilities and the far atoms' potentials.", "lab_check_and_known_error": "This kind missed its lab check for levels, sites and ionisation energies, and passed it for the type of doping. The levels were measured by tunnelling in Mo and W dichalcogenides on substrates, while these sheets are free, and are themselves uncertain by 0.1 to 0.35 eV. With spin–orbit shifts added, HSE06's one-electron levels missed 21 measured depths by 0.30 eV on average (14% of the gap, against a mark of 10%), mostly by being shallower, and ordered 87% of clearly different pairs rightly. Its charge transition levels missed 12 by 0.29 eV (15%), the screened hybrid's by 0.27 (14%), and both ordered only 55% rightly. HSE06 had the measured type of doping in 24 of 26 cases, and the site, shape or spin in 10 of 14, some of them measured on thicker crystals, and two hosts' ionisation energies missed by 3% on average. Before doubtful measurements were set aside those were 25 of 29, 10 of 15 and, for three hosts, 6%. No formation energy was checked against a measurement. In r²SCAN+rVV10, and mostly in Mo and W dichalcogenides, a cell about twice as large moved formation energies and levels by 0.02 eV on average (under 1% of the mean energy or gap), though a shallow carrier's can move by 0.2. In that functional VASP repeated 49 formation energies to 0.02 eV on average (0.7% of their mean size), and 99 levels to under 0.01 eV (0.3% of the gap). In 59 cases from across this kind, a search with three times the starts found an HSE06 state that was over 0.1 eV lower (4% of a typical gap) at 10 of 195 charges, by up to 0.85 eV, though at none in a Mo or W dichalcogenide.", "definitions": "A defect counts as named while its guests stay near their sites and no other atom leaves its own by most of a bond. Other defects of the same atoms, such as swaps, weren't searched in full. Charge transition levels are thermodynamic, between the lowest shapes and spins found at each charge, and include the weakly screened energy of charging a sheet in vacuum. Of the band gaps, only the screened hybrid's and G₀W₀'s have that energy too, so a level just beyond another method's edge (a negative depth) can be inside a free sheet's gap. The screened hybrid's depths can be a few tenths of an eV too large, as its gap is mostly wider than G₀W₀'s and lacks spin–orbit coupling. A substrate or a dielectric would narrow the gap, and make donors and acceptors shallower. A carrier spreads over the cell if its mean weight on the outer half of the atoms is over 60% of that on all. A charge that is only such a carrier isn't counted, and a method that doesn't hold a charge has no value for its levels. A defect that is positive at mid-gap acts as a donor, and one that is negative as an acceptor, while a neutral one may still be a deep trap. There two charges are given where a level lies within 0.1 eV, and a neutral defect's spread carrier counts as given up. The screening length is 2π times the in-plane polarisability. One-electron levels are Kohn–Sham eigenvalues above that method's valence band, aligned by the far atoms with no charge correction. They're among the ten bands on either side of the last filled one, less those that spread over the cell. Without spin or spin–orbit coupling each holds two electrons. HSE06's solid reservoirs have r²SCAN+rVV10's cells, which are scaled to its own minimum unless they hold layers, chains or molecules. In a limit that is rich in one of the host's elements, the monolayer sets the other's, and no further compound is considered. A method in which the monolayer is unstable against its elements has no such limits. Heights count from the bent sheet, and nearest atoms are in Å from the defect's middle, with z along the normal. Moments are Hirshfeld's. A small v is a vacancy.", "notes": ["HSE06 suits metals poorly, so its formation energies that rest on metallic Pt are less sure, though the levels don't rest on that. In HSE06, r²SCAN+rVV10 and rev-vdW-DF2 that metal has a cohesion of about 4.9, 6.1 and 5.9 eV an atom.", "Sb_Se(+1) ended with other moments in r²SCAN+rVV10 with spin–orbit coupling than it started with.", "In HSE06 the level to the charge +2 lies well inside the valence band, and isn't listed.", "At the charge -2, r²SCAN+rVV10 didn't hold a further electron at the defect.", "In HSE06 the charge +1 is stable over less than 0.15 eV, which is within the method's error."], "host_values": {"lattice_constants_Å": {"HSE06": [3.692], "r²SCAN+rVV10": [3.684], "rev-vdW-DF2": [3.719]}, "bonds_in_HSE06_Å": {"Pt–Se": [2.5]}, "band_gap_eV": {"HSE06": 1.98, "screened hybrid": 2.47, "r²SCAN+rVV10": 1.57, "rev-vdW-DF2": 1.3, "r²SCAN+rVV10 with spin–orbit coupling": 1.4, "G₀W₀ from r²SCAN, on HSE06's structure": 2.35}, "valence_band_from_the_vacuum_eV": {"HSE06": -6.13, "screened hybrid": -6.44, "r²SCAN+rVV10": -5.95, "rev-vdW-DF2": -5.86, "r²SCAN+rVV10 with spin–orbit coupling": -5.75}, "static_screening_length_in_r²SCAN+rVV10_Å": 45.9, "formation_energy_eV_per_formula_unit": {"HSE06": -1.55, "r²SCAN+rVV10": -1.06, "rev-vdW-DF2": -0.88}}, "formation_energy_when_neutral_eV": {"from solid Sb (R-3m) and solid Se (P3_121)": {"HSE06": 1.19, "r²SCAN+rVV10": 1.11, "rev-vdW-DF2": 0.96}, "on the two limits": "They are lower bounds, since a guest's own compounds with the host's elements may form first, which can raise them by several eV.", "Pt-rich, with Sb from solid Sb (R-3m)": {"HSE06": 0.42, "r²SCAN+rVV10": 0.58, "rev-vdW-DF2": 0.52}, "Se-rich, with Sb from solid Sb (R-3m)": {"HSE06": 1.19, "r²SCAN+rVV10": 1.11, "rev-vdW-DF2": 0.96}}, "charge_with_the_Fermi_level_at_mid_gap": {"HSE06": "-1", "screened hybrid": "0 or -1", "r²SCAN+rVV10": "0 or -1", "rev-vdW-DF2": "0 or -1"}, "charges_stable_within_the_gap": {"HSE06": [1, 0, -1], "screened hybrid": [1, 0, -1]}, "charge_transition_levels": [{"transition": "(+1/0)", "from_the_vacuum_eV": {"HSE06": -6.04, "screened hybrid": -6.02, "r²SCAN+rVV10": -5.96, "rev-vdW-DF2": -5.93, "r²SCAN+rVV10 with spin–orbit coupling": -5.88}, "above_the_valence_band_eV": {"HSE06": 0.09, "screened hybrid": 0.42, "r²SCAN+rVV10": -0.01, "rev-vdW-DF2": -0.06, "r²SCAN+rVV10 with spin–orbit coupling": -0.13}, "below_the_conduction_band_eV": {"HSE06": 1.89, "screened hybrid": 2.05, "r²SCAN+rVV10": 1.58, "rev-vdW-DF2": 1.37, "r²SCAN+rVV10 with spin–orbit coupling": 1.52}}, {"transition": "(0/-1)", "from_the_vacuum_eV": {"HSE06": -5.31, "screened hybrid": -5.28, "r²SCAN+rVV10": -5.18, "rev-vdW-DF2": -5.15, "r²SCAN+rVV10 with spin–orbit coupling": -5.08}, "above_the_valence_band_eV": {"HSE06": 0.82, "screened hybrid": 1.17, "r²SCAN+rVV10": 0.77, "rev-vdW-DF2": 0.71, "r²SCAN+rVV10 with spin–orbit coupling": 0.67}, "below_the_conduction_band_eV": {"HSE06": 1.16, "screened hybrid": 1.31, "r²SCAN+rVV10": 0.81, "rev-vdW-DF2": 0.59, "r²SCAN+rVV10 with spin–orbit coupling": 0.73}}], "agreement_of_the_methods": "HSE06, r²SCAN+rVV10 and rev-vdW-DF2 agree on the sign of the formation energy from the elements, and span 0.23 eV, or 19% of the largest. HSE06, screened hybrid, r²SCAN+rVV10 and rev-vdW-DF2 agree on its charge at mid-gap, though a level lies close to there. From the vacuum, the 4 functionals' (+1/0) levels span 0.11 eV, or 6% of HSE06's gap. From the vacuum, the 4 functionals' (0/-1) levels span 0.16 eV, or 8% of HSE06's gap.", "states": [{"charge": 1, "method": "HSE06", "net_spin_μB": 2, "structure": "One Sb lies 0.31 Å outwards from a site of Se, with 3 Pt at 2.66 Å.", "largest_moments_μB": ["Sb 0.24", "Se 0.24", "Se 0.24", "Se 0.23", "Pt 0.06", "Pt 0.06", "Pt 0.06"], "Bader_charges_e": ["Sb +0.79"], "one_electron_levels_in_the_gap_eV": {"HSE06": ["0.03: down, filled, 66% on Se, 20% on Sb, 13% on Pt", "0.59 (×2): down, empty, 66% on Se, 21% on Pt, 13% on Sb"], "r²SCAN+rVV10 with spin–orbit coupling": ["0.01 (×2): filled", "0.19 (×2): empty"]}, "charge_correction_eV": 0.72, "nearest_atoms": ["Sb 0.00 0.00 1.60", "Pt 0.00 -2.13 -0.01", "Pt -1.84 1.06 -0.01", "Pt 1.84 1.06 -0.01", "Se 0.00 2.11 -1.31", "Se 1.83 -1.06 -1.31", "Se -1.83 -1.06 -1.31", "Se -1.84 3.19 1.30", "Se 1.84 -3.19 1.30", "Se 1.84 3.19 1.30", "Se -1.84 -3.19 1.30", "Se 3.68 0.00 1.30", "Se -3.68 0.00 1.30"], "next_states_found": [{"higher_by_eV": {"HSE06": 0.05}, "net_spin_μB": 0, "structure": "One Sb lies 0.28 Å outwards from a site of Se, with 3 Pt at 2.65 (×2) and 2.67 Å. Its moments are opposed (a broken-symmetry state), so this isn't a true gap between multiplets."}, {"higher_by_eV": {"HSE06": 0.09}, "net_spin_μB": 0, "structure": "One Sb lies 0.32 Å outwards and 0.12 Å sideways from a site of Se, with 3 Pt at 2.63 (×2) and 2.77 Å."}]}, {"charge": 0, "method": "HSE06", "net_spin_μB": 1, "structure": "One Sb lies 0.25 Å outwards and 0.06 Å sideways from a site of Se, with 3 Pt at 2.61 and 2.67 (×2) Å.", "largest_moments_μB": ["Se 0.18", "Se 0.18", "Sb 0.11", "Pt 0.05", "Pt 0.05"], "Bader_charges_e": ["Sb +0.74"], "one_electron_levels_in_the_gap_eV": {"HSE06": ["0.16: up, filled, 76% on Se, 17% on Pt, 7% on Sb", "0.24: up, filled, 72% on Se, 17% on Pt, 11% on Sb", "0.14: down, filled, 63% on Se, 22% on Sb, 15% on Pt", "0.28: down, filled, 72% on Se, 18% on Pt, 10% on Sb", "0.66: down, empty, 65% on Se, 23% on Pt, 13% on Sb"], "r²SCAN+rVV10 with spin–orbit coupling": ["0.08: filled", "0.12: filled", "0.21: filled", "0.35: empty"]}, "nearest_atoms": ["Sb 0.00 0.00 1.56", "Pt -1.83 1.16 0.00", "Pt 1.83 1.16 0.00", "Pt 0.00 -2.12 0.05", "Se -1.80 -0.99 -1.24", "Se 1.80 -0.99 -1.24", "Se 0.00 2.20 -1.30", "Se 3.66 0.07 1.32", "Se -3.66 0.07 1.32", "Se 1.85 -3.19 1.32", "Se -1.85 -3.19 1.32", "Se 1.84 3.29 1.29", "Se -1.84 3.29 1.29"]}, {"charge": -1, "method": "HSE06", "net_spin_μB": 0, "structure": "One Sb lies 0.19 Å outwards from a site of Se, with 3 Pt at 2.63 Å.", "Bader_charges_e": ["Sb +0.72"], "one_electron_levels_in_the_gap_eV": {"HSE06": ["0.26: filled, 60% on Se, 24% on Sb, 16% on Pt", "0.34 (×2): filled, 72% on Se, 19% on Pt, 10% on Sb"], "r²SCAN+rVV10 with spin–orbit coupling": ["0.25 (×2): filled", "0.36 (×2): filled"]}, "charge_correction_eV": 0.74, "nearest_atoms": ["Sb 0.00 0.00 1.51", "Pt 0.00 -2.18 0.03", "Pt -1.88 1.09 0.03", "Pt 1.88 1.09 0.03", "Se 0.00 2.10 -1.22", "Se 1.82 -1.05 -1.22", "Se -1.82 -1.05 -1.22", "Se 1.87 3.22 1.31", "Se -1.87 3.22 1.31", "Se 1.86 -3.23 1.31", "Se 3.73 0.01 1.31", "Se -1.86 -3.23 1.31", "Se -3.73 0.01 1.31"]}], "lowest_neutral_shapes_of_the_search": [{"method": "r²SCAN+rVV10, roughly, in the small cell", "above_the_lowest_eV": 0.0, "net_spin_μB": 1, "structure": "One Sb lies 0.23 Å outwards from a site of Se, with 3 Pt at 2.63 (×2) and 2.67 Å."}, {"method": "r²SCAN+rVV10, roughly, in the small cell", "above_the_lowest_eV": 1.67, "net_spin_μB": 1, "structure": "One Pt lies 1.38 Å along the normal and 0.32 Å sideways from a site of Pt, with 3 Se at 2.38 (×2) and 2.50 Å and 1 Sb at 2.56 Å. From it, that site's other neighbours are 2 Se at 3.68 and 3.73 Å. One Sb lies 0.24 Å inwards and 1.10 Å sideways from a site of Se, with 3 Pt at 2.56 and 3.00 (×2) Å and 2 Se at 2.86 and 2.88 Å. Those two sites are 2.51 Å apart."}], "run_times": ["r²SCAN+rVV10 single point in our DFT code (36 atoms): 16 s on 4 vCPUs (AMD EPYC).", "r²SCAN+rVV10 rough relaxations of the search, up to eight in turn, in our DFT code, 15 runs (36 atoms): 58 to 1,157 s each on 4 vCPUs (AMD EPYC, Intel Xeon).", "relaxations with a learned potential, and not DFT (36 atoms): 3 s on one shared H100.", "relaxations with the learned potential PET-MAD, and not DFT (36 atoms): 51 s on 16 vCPUs (AMD EPYC).", "r²SCAN+rVV10 single point in our DFT code, 6 runs (75 atoms): 33 to 182 s each on 16 vCPUs (AMD EPYC, Intel Xeon).", "r²SCAN+rVV10 relaxation in our DFT code, 8 runs (75 atoms): 55 to 288 s each on 16 vCPUs (AMD EPYC, Intel Xeon).", "HSE06 single point in our DFT code (75 atoms): 15 s on one H200.", "HSE06 relaxation in our DFT code, 10 runs (75 atoms): 10 to 16 s each on one H200.", "HSE06 search for a lower electronic state in our DFT code, 4 runs (75 atoms): 23 to 31 s each on one H200.", "r²SCAN+rVV10 search for a lower electronic state in our DFT code, 5 runs (75 atoms): 139 to 1,555 s each on 16 vCPUs (AMD EPYC, Intel Xeon).", "screened hybrid single point in our DFT code (75 atoms): 23 s on one H200.", "screened hybrid single point with a search for a lower electronic state in our DFT code, 4 runs (75 atoms): 36 to 82 s each on one H200.", "rev-vdW-DF2 single point in our DFT code (75 atoms): 21 s on 16 vCPUs (AMD EPYC).", "rev-vdW-DF2 relaxation with a search for a lower electronic state in our DFT code, 4 runs (75 atoms): 34 to 129 s each on 16 vCPUs (AMD EPYC, Intel Xeon).", "r²SCAN+rVV10 spin–orbit single point in our DFT code (75 atoms): 12 s on one H100.", "r²SCAN+rVV10 spin–orbit single point with a search for a lower electronic state in our DFT code, 4 runs (75 atoms): 17 to 43 s each on one H200."]}